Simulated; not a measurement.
{"formula": "CaPt2Al3", "space_group": "P6/mmm", "property": "electric field gradients and quadrupole couplings", "method": {"name": "r²SCAN", "program": "dft", "known_error": "These runs use's own PAW data, which differ from the ground state's."}, "notes": ["The gradients are for atoms at rest. Vzz is the tensor's principal value of largest size. A coupling is the size of eQVzz/h, for the isotope's tabulated quadrupole moment Q (Stone, IAEA, INDC(NDS)-0833, 2021). A site's number counts its element's sites in the structure's order.", "Spin–orbit coupling is left out, which can move the gradients at and beside Pt. In our tests it moved some heavy elements' by next to nothing, and Bi's in Bi₂Se₃ by over half.", "We haven't compared a gradient at Pt with measurement, so the known error doesn't cover it."], "caution": "Some of these results are doubtful; see the notes after them.", "structure": {"cell": {"a": 9.417, "c": 4.175}, "sites": [["Ca", "1a", 0, 0, 0], ["Ca", "2d", "1/3", "2/3", 0.5], ["Pt", "6l", 0.1842, 0.3684, 0], ["Al", "3f", 0.5, 0, 0], ["Al", "6k", 0.3031, 0, 0.5]], "relaxed_in": "r²SCAN", "starting_structure": "a guess, made by putting other elements into another crystal's structure, and relaxing or resizing it with learned potentials"}, "values": {"sites": {"Ca1": {"Vzz_1e21_V_per_m2": 6.3, "asymmetry": 0.0, "isotope": "43Ca", "quadrupole_coupling_size_MHz": 6.22, "highest_NQR_line_MHz": 1.33}, "Ca2": {"Vzz_1e21_V_per_m2": -0.38, "asymmetry": 0.0, "isotope": "43Ca", "quadrupole_coupling_size_MHz": 0.378, "highest_NQR_line_MHz": 0.081}, "Pt": {"Vzz_1e21_V_per_m2": 10.4, "asymmetry": 0.84, "Vzz_axis": "at right angles to c"}, "Al1": {"Vzz_1e21_V_per_m2": 2.33, "asymmetry": 0.27, "isotope": "27Al", "quadrupole_coupling_size_MHz": 8.25, "highest_NQR_line_MHz": 2.44}, "Al2": {"Vzz_1e21_V_per_m2": 3.11, "asymmetry": 0.68, "isotope": "27Al", "quadrupole_coupling_size_MHz": 11.0, "highest_NQR_line_MHz": 3.07}}}, "ground_state": {"method": "r²SCAN", "program": "dft", "energy_above_hull_meV_per_atom": 23, "magnetic_order": "none"}, "notes_on_the_results": {"notes": ["By Löwdin's projections in the DFT code, Pt's d orbitals hold 9.09 electrons, and dxy + dx²−y² − (dxz + dyz)/2 − dz² is −0.12, with z along the axis of Vzz. These counts move charge from anions to cations, so they compare only between sites with like neighbours, and to about 0.03 electron. A positive imbalance makes Vzz more positive, but uneven p orbitals, which aren't counted, often outweigh it.", "The gradient at Pt is what is left of large parts that cancel.", "At Ca1, Ca2, Al1 and Al2, a coarser mesh of k-points may change the gradient by up to a quarter, or by 0.04 × 10²¹ V/m² where it is small.", "Where the asymmetry is near 1, Vzz's sign and axis say little."]}, "run_times": {"this_property": ["r²SCAN single point with electric field gradients (18 atoms, 735 k-points): 1.8 min on 4 vCPUs (Intel Xeon).", "r²SCAN single point with electric field gradients on a coarser k-mesh as a check (18 atoms, 324 k-points): 64 s on 4 vCPUs (Intel Xeon).", "r²SCAN single point (18 atoms, 324 k-points): 40 s on 4 vCPUs (Intel Xeon).", "Together these used 14 vCPU-minutes."]}}